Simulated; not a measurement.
{"formula": "FeTh2Se5", "space_group": "C2/c", "property": "lattice thermal conductivity", "of": {"temperature_K": 600}, "method": {"name": "the phonons' Boltzmann equation with three-phonon, four-phonon and isotope scattering but none by spins, and wave-like tunnelling between branches, on forces from r²SCAN", "program": "The DFT code, phono3py 4.13 and FourPhonon 1.3, with our own scripts for the force constants", "known_error": "In our test of r²SCAN near 300 K on 7 crystals with such strongly damped phonons, it was typically a factor of 1.4 from the measured value, and mostly too low. None of those was a metal or a magnet, or held hydrogen."}, "notes": ["The crystal is taken as perfectly ordered, and any mixing of its elements on one kind of site, as in a solid solution, would usually lower the conductivity, and greatly if their masses differ widely.", "The conductivity is a mean over directions, for the perfect lattice as it is at 0 K, whether or not that survives to this temperature.", "The force constants were fitted to the forces in 86 randomly displaced supercells, with Born charges found by perturbation theory with PBEsol+U, on the crystal as relaxed in that, with a U of 3.5 eV on Fe.", "The forces are those of the antiferromagnetic state that was calculated, at 0 K. Heat that the spins carry is left out, and so is their scattering of phonons. That scattering would lower the lattice's part, above all where the spins are disordered. In our test at 300 K, MnF₂, MnO and MnTe, and NiO and Fe₂O₃ with a U, came out at 0.7 to 1.4 times their measured conductivities, but Cr₂O₃ at 3.4 times.", "The strongest bonds set the cubic forces' share, which says little of a loosely held atom.", "The carriers' medians are weighted by the heat that each mode carries, and that of the free path needn't be the product of the other two. These medians follow whichever modes still carry the heat, so more scattering can raise them.", "Branches are counted from the lowest at each wavevector.", "The phonons' mesh has 486 wavevectors, and a listed mode's share of the heat is that of all its equivalent wavevectors together. The modes nearest Γ also stand for the longer waves that the mesh misses, so their shares, and those of the lowest frequencies, depend on the mesh.", "Tunnelling between branches is in the conductivity, and is left out of the shares of the heat and of the medians.", "An element's sites are numbered in the order in which the structure lists them.", "The heat capacity and the diffusivity too are the vibrations' alone.", "Wavevectors q are in the reciprocal axes of the conventional cell.", "The vibrations are calculated without spin–orbit coupling, which can shift them with such heavy atoms.", "The remaining notes are on the crystal's structure and ground state.", "r²SCAN can choose the wrong magnetic order, or give one to a crystal that really has none."], "caution": "Some of these results are doubtful; see the notes after them.", "values": {"conductivity_W_per_m_K": 0.74, "conductivity_by_axis_W_per_m_K": {"a": 0.74, "b": 0.62, "c": 0.85}, "isotopically_pure_conductivity_W_per_m_K": 0.74, "conductivity_in_100_nm_grains_W_per_m_K": 0.67, "conductivity_by_axis_within_one_100_nm_grain_W_per_m_K": {"a": 0.68, "b": 0.55, "c": 0.76}, "frequency_below_which_heat_is_carried_in_100_nm_grains_cm-1": {"50%": 36, "90%": 98}, "percent_of_heat_by_the_lowest_three_branches_in_100_nm_grains": 69, "lattice_thermal_diffusivity_mm2_per_s": 0.45, "isochoric_heat_capacity_MJ_per_m3_K": 1.66, "heat_carriers": {"median_free_path_nm": 9.6, "median_speed_km_per_s": 1.9, "median_lifetime_ps": 4.1, "percent_of_heat_capacity_that_carries_half_the_heat": 0.72}, "frequency_below_which_heat_is_carried_cm-1": {"50%": 34, "90%": 88}, "percent_of_heat_by_frequency_cm-1": {"0 to 20": 28, "20 to 40": 35, "40 to 60": 17, "60 to 80": 8, "80 to 100": 4, "100 to 120": 2, "120 to 140": 1, "over 140": 5}, "percent_of_heat_by_branch": {"1": 24, "2": 25, "3": 24, "4": 4, "5": 3, "6": 3, "7 to 48": 17}, "modes_that_carry_the_most_heat": [{"branch": 3, "at": "q = (0, 1/9, 0)", "equivalent_wavevectors": 2, "frequency_cm-1": 18, "speed_km_per_s": 3.2, "lifetime_ps": 27, "percent_of_heat": 4.1}, {"branch": 3, "at": "q = (0, 0, 1/9)", "equivalent_wavevectors": 2, "frequency_cm-1": 20, "speed_km_per_s": 3.9, "lifetime_ps": 14, "percent_of_heat": 2.8}, {"branch": 2, "at": "q = (0, 0, 1/9)", "equivalent_wavevectors": 2, "frequency_cm-1": 12, "speed_km_per_s": 2.4, "lifetime_ps": 37, "percent_of_heat": 2.6}, {"branch": 3, "at": "q = (0, 1/9, 1/9)", "equivalent_wavevectors": 4, "frequency_cm-1": 29, "speed_km_per_s": 3.8, "lifetime_ps": 6.8, "percent_of_heat": 2.4}, {"branch": 2, "at": "q = (1/3, 0, 0)", "equivalent_wavevectors": 2, "frequency_cm-1": 16, "speed_km_per_s": 2.3, "lifetime_ps": 23, "percent_of_heat": 2.4}, {"branch": 3, "at": "q = (1/3, 0, 0)", "equivalent_wavevectors": 2, "frequency_cm-1": 28, "speed_km_per_s": 3.8, "lifetime_ps": 5.6, "percent_of_heat": 1.7}, {"branch": 1, "at": "q = (0, 1/9, 1/9)", "equivalent_wavevectors": 4, "frequency_cm-1": 10, "speed_km_per_s": 1.4, "lifetime_ps": 35, "percent_of_heat": 1.7}, {"branch": 2, "at": "q = (1/3, 1/9, 0)", "equivalent_wavevectors": 4, "frequency_cm-1": 20, "speed_km_per_s": 2.2, "lifetime_ps": 11, "percent_of_heat": 1.6}], "heat_capacity_weighted_anharmonic_linewidth_percent_of_frequency": 6.3, "cubic_forces_at_classical_thermal_displacements_percent_of_harmonic": 25, "four_phonon_percent_of_heat_carrying_phonons_scattering": 11, "tunnelling_percent_of_conductivity": 33}, "structure": {"cell": {"a": 15.696, "b": 6.742, "c": 7.523, "beta": 97.34}, "sites": [["Fe", "4c", 0.25, 0.25, 0], ["Th", "8f", 0.1067, 0.219, 0.5821], ["Se", "4e", 0, 0.0785, 0.25], ["Se", "8f", 0.0908, 0.3773, 0.9327], ["Se", "8f", 0.2206, 0.0771, 0.312]], "relaxed_in": "r²SCAN", "starting_structure": "a calculated one from the Materials Project"}, "ground_state": {"method": "r²SCAN", "program": "dft", "energy_above_hull_meV_per_atom": 28, "magnetic_order": "antiferromagnetic"}, "notes_on_the_results": {"notes": ["The conductivity would be 9% higher without four-phonon scattering, and unchanged in the relaxation-time approximation.", "Our own correction for the longest sound waves, which phono3py's mesh samples poorly, gives 9% of the conductivity.", "The grains' walls are taken to scatter every phonon. The conductivity in grains includes 0.25 W/(m K) of tunnelling, which was calculated again with the walls' scattering added to the modes' widths. The values by axis within one grain include tunnelling.", "Tunnelling isn't calculated again for the mean values without four-phonon scattering and with one isotope of each element, but is held at 0.25 W/(m K).", "By the fitted force constants, the lowest optical mode at Γ is 51 cm⁻¹, with 87% of its kinetic energy on Th and 13% on Se; and the lowest mode of the waves that double the cell, at q = (1/2, 1/2, 1/2), is 36 cm⁻¹, with 74% of its kinetic energy on Th and 26% on Se (12% on Se2). Under 40 cm⁻¹ the fit can be off by tens of cm⁻¹, and can hide a weak instability. A mode can be low because its atoms are heavy, so these shares needn't show which atom is held most loosely.", "At 600 K its phonons are strongly damped. Heat then also shifts their frequencies, which is left out, and can change the value by a third or more.", "A separate calculation of its harmonic spectrum, by frozen waves, found no imaginary mode at its own wavevectors.", "The remaining notes are on the crystal's structure and ground state.", "Without a U, the gap in r²SCAN of a compound with moments on an open d shell can be several times too narrow."]}, "run_times": {"this_property": ["Drawing of randomly displaced supercells: 2 s on 4 vCPUs (AMD EPYC).", "r²SCAN single point, 90 runs (spin-polarised): from 35 s (48 atoms, 6 k-points) to 3.0 min (80 atoms, 9 k-points) on 16 vCPUs, summing to 2.4 h.", "PBEsol+U single point, 4 runs (16 atoms, spin-polarised): from 14 s (15 k-points, light settings) to 47 s (30 k-points) on 4 vCPUs (AMD EPYC), summing to 1.9 min.", "PBEsol+U single point (16 atoms, 100 k-points, spin-polarised): 32 s on 16 vCPUs (AMD EPYC).", "PBEsol+U search for the lowest filling of the orbitals, 2 runs (16 atoms, 6 k-points, spin-polarised, light settings): 17 to 54 s each on 4 vCPUs (AMD EPYC).", "PBEsol+U relaxation (16 atoms, 30 k-points, spin-polarised, 6 steps): 25 s on 16 vCPUs (AMD EPYC).", "PBEsol+U single point with band energies, 2 runs (16 atoms, 100 k-points, spin-polarised): 40 s (bands at 51 k-points) and 59 s (bands at 132 k-points) on 16 vCPUs (AMD EPYC).", "PBEsol+U DFPT permittivity and Born charges with their ground state (16 atoms, 60 k-points, further k-points of its own for the field's response, spin-polarised): 14 min on 16 vCPUs (AMD EPYC).", "phono3py and FourPhonon, phonon Boltzmann transport with three-phonon scattering and randomly sampled four-phonon processes, after a fit of force constants to given forces (16 atoms, 486 three-phonon q-points): 7.3 min on 16 vCPUs (AMD EPYC).", "Together these used 45 vCPU-hours."]}}